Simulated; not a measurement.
{"formula": "AuH3SI3", "space_group": "Pc", "property": "electric field gradients and quadrupole couplings", "method": {"name": "r²SCAN+rVV10", "program": "dft", "known_error": "These runs use's own PAW data, which differ from the ground state's."}, "notes": ["The gradients are for atoms at rest. Vzz is the tensor's principal value of largest size. A coupling is the size of eQVzz/h, for the isotope's tabulated quadrupole moment Q (Stone, IAEA, INDC(NDS)-0833, 2021). A site's number counts its element's sites in the structure's order.", "Spin–orbit coupling is left out, which can move the gradients at and beside Au and I. In our tests it moved some heavy elements' by next to nothing, and Bi's in Bi₂Se₃ by over half.", "Our tests had no ²H."], "structure": {"cell": {"a": 5.662, "b": 8.122, "c": 8.592, "beta": 92.67}, "sites": [["Au", "2a", 0, 0.249, 0], ["H", "2a", 0.3083, 0.161, 0.4216], ["H", "2a", 0.3153, 0.3541, 0.5722], ["H", "2a", 0.5369, 0.1614, 0.608], ["S", "2a", 0.4817, 0.2656, 0.488], ["I", "2a", 0.0136, 0.4978, 0.1993], ["I", "2a", 0.4996, 0.2434, 0.997], ["I", "2a", 0.9821, 0.0003, 0.3018]], "relaxed_in": "r²SCAN+rVV10", "starting_structure": "a calculated one from the Alexandria database"}, "values": {"sites": {"Au": {"Vzz_1e21_V_per_m2": -19.2, "asymmetry": 0.24, "Vzz_axis": "towards a neighbouring I", "isotope": "197Au", "quadrupole_coupling_size_MHz": 254, "highest_NQR_line_MHz": 128}, "H1": {"Vzz_1e21_V_per_m2": 1.27, "asymmetry": 0.07, "isotope": "2H", "quadrupole_coupling_size_MHz": 0.088, "highest_NQR_line_MHz": 0.068}, "H2": {"Vzz_1e21_V_per_m2": 1.16, "asymmetry": 0.08, "isotope": "2H", "quadrupole_coupling_size_MHz": 0.08, "highest_NQR_line_MHz": 0.062}, "H3": {"Vzz_1e21_V_per_m2": 1.8, "asymmetry": 0.04, "isotope": "2H", "quadrupole_coupling_size_MHz": 0.124, "highest_NQR_line_MHz": 0.095}, "S": {"Vzz_1e21_V_per_m2": -12.5, "asymmetry": 0.36, "isotope": "33S", "quadrupole_coupling_size_MHz": 21.0, "highest_NQR_line_MHz": 10.7}, "I1": {"Vzz_1e21_V_per_m2": 63.2, "asymmetry": 0.27, "isotope": "127I", "quadrupole_coupling_size_MHz": 1052, "highest_NQR_line_MHz": 311}, "I2": {"Vzz_1e21_V_per_m2": 92.3, "asymmetry": 0.13, "isotope": "127I", "quadrupole_coupling_size_MHz": 1536, "highest_NQR_line_MHz": 459}, "I3": {"Vzz_1e21_V_per_m2": 65.3, "asymmetry": 0.29, "isotope": "127I", "quadrupole_coupling_size_MHz": 1086, "highest_NQR_line_MHz": 321}}}, "ground_state": {"method": "r²SCAN+rVV10", "program": "dft", "energy_above_hull_meV_per_atom": 0, "magnetic_order": "none"}, "notes_on_the_results": {"notes": ["By Löwdin's projections in the DFT code, Au's d orbitals hold 9.63 electrons, and dxy + dx²−y² − (dxz + dyz)/2 − dz² is +0.16, with z along the axis of Vzz. These counts move charge from anions to cations, so they compare only between sites with like neighbours, and to about 0.03 electron. A positive imbalance makes Vzz more positive, but uneven p orbitals, which aren't counted, often outweigh it.", "The gradient at Au is less sure than the known error says. Those of linear gold(I) were 11 to 38% too small, and those of square-planar gold(III) up to 1.9 mm/s off, most of all where the measured one is near zero.", "At H1, H2, H3, S, I1, I2 and I3, a coarser mesh of k-points may change the gradient by up to a quarter, or by 0.04 × 10²¹ V/m² where it is small.", "The remaining notes are on the crystal's structure and ground state.", "The crystal's relaxation began in space group P1 with 16 atoms in the primitive cell, and ended within 0.03 Å of the higher symmetry of space group Pc."]}, "run_times": {"this_property": ["r²SCAN+rVV10 single point with electric field gradients (16 atoms, 480 k-points): 3.1 min on 16 vCPUs (Intel Xeon).", "r²SCAN+rVV10 single point with electric field gradients on a coarser k-mesh as a check (16 atoms, 216 k-points): 3.1 min on 4 vCPUs (Intel Xeon).", "r²SCAN+rVV10 single point (16 atoms, 216 k-points): 83 s on 16 vCPUs (Intel Xeon).", "Together these used 85 vCPU-minutes."]}}